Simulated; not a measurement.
{"formula": "NdZnIn", "space_group": "P6_3/mmc", "property": "orbital make-up of the electronic states", "method": {"name": "r²SCAN, with Löwdin's projections of the states", "program": "our DFT code", "known_error": "In our tests on 61 crystals, our DFT code and VASP agreed within 0.05 eV on a centre and 1 point on a share nine times in ten, but another choice of orbitals often changes a share by 10 to 60% of itself, and typically moves a centre by 0.1 eV, or by 0.3 for an early metal's d and 0.7 for a metal's p."}, "notes": ["Our DFT code projects the states on free atoms' orbitals, made orthogonal by Löwdin's method, and our own script averages over energy, so counts and shares are approximate.", "A shell's centre is the mean energy of the middle 80% of its filled states, over all its element's atoms, and its marks are the means around their 10% and 90% points. Its count includes its share of the bonds, so a formally empty shell has one too.", "In our tests against measurement (in arXiv:1505.05245 and arXiv:2007.11150), r²SCAN put the d states of Zn and Cd 1.6 to 3.2 eV too high.", "Energies are from the Fermi level, and states are counted down to −17 eV. A shell may have gaps between its marks, so its centre is a mean and needn't be a level. Weight in a distant band can pull a mark far out, and the centre too.", "Densities of states are of both spins, and are converged to about 5%, except beside narrow peaks and in dips. Those at the Fermi level are averaged over about 0.1 eV, so beside a steep edge they take in its tail.", "The rest of the states lies in shells that aren't named, such as most elements' outer s, or in no orbital, as between the atoms. Most metals' empty p shells aren't projected on, so their neighbours' counts and shares take in part of that weight.", "The d shell of Nd is wide enough to take in part of the neighbours' states, so its weight in the filled states and at the Fermi level can be too high.", "These states are calculated without spin–orbit coupling, which would split In 5p.", "The remaining notes are on the crystal's structure and ground state.", "Nd is calculated as trivalent, with its 4f electrons held in the core, so their moment and levels are left out. Its PAW file is pslibrary's, regenerated with an added f projector that was set by agreement with VASP."], "caution": "The crystal's structure or ground state is in some doubt; see the notes after the results.", "structure": {"cell": {"a": 4.679, "c": 7.74}, "sites": [["Nd", "2a", 0, 0, 0], ["Zn", "2c", "1/3", "2/3", 0.25], ["In", "2d", "1/3", "2/3", 0.75]], "relaxed_in": "r²SCAN", "starting_structure": "a calculated one from the Materials Project"}, "values": {"filled_shells": {"Nd 5d": {"electrons_per_atom": 2.3, "centre_eV": -1.77, "lower_mark_eV": -5.6, "upper_mark_eV": -0.2}, "Zn 3d": {"electrons_per_atom": 9.9, "centre_eV": -7.3, "lower_mark_eV": -7.5, "upper_mark_eV": -7.2}, "In 5s": {"electrons_per_atom": 1.3, "centre_eV": -5.72, "lower_mark_eV": -7.6, "upper_mark_eV": -2.8}, "In 5p": {"electrons_per_atom": 2.8, "centre_eV": -1.76, "lower_mark_eV": -4.9, "upper_mark_eV": -0.4}}, "states_at_the_fermi_level_per_eV_per_atom": 0.47, "mean_states_per_eV_per_atom_in_ranges_from_the_fermi_level": {"−1.5 to 0 eV": 0.69, "−0.3 to 0 eV": 0.73, "0 to 0.3 eV": 0.4, "0 to 1.5 eV": 0.43}, "shares_at_the_fermi_level_percent": {"Nd 5d": 72, "In 5p": 20, "Zn 3d": 1, "the rest": 7}, "states_at_the_fermi_level_per_eV_per_atom_of_its_element": {"Nd 5d": 1.01, "Zn 3d": 0.013, "In 5s": 0.005, "In 5p": 0.28}}, "ground_state": {"method": "r²SCAN", "program": "our DFT code", "energy_above_hull_meV_per_atom": 0, "magnetic_order_without_4f_moments": "none"}, "notes_on_the_results": {"notes": ["Within 1.5 eV of the Fermi level the density of states, per eV and atom and averaged over about 0.1 eV, is highest (0.82) at −0.20 eV. It stays above half of that from −1.83 to +0.08 eV, which reaches beyond those 1.5 eV. Within 1.5 eV of the Fermi level it is lowest (0.34) at the upper end of that range.", "The remaining notes are on the crystal's structure and ground state.", "Learned potentials relaxed some other structures of this formula and put them higher, and DFT didn't calculate them, so one may still be lower."]}, "run_times": {"this_property": ["Our DFT code, r²SCAN single point with density of states (6 atoms, 405 k-points, 2,304-point k-mesh for the density of states): 25 s on 4 vCPUs (AMD EPYC)."]}}